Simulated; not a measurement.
{"formula": "CrTaTe4", "space_group": "C2/m", "property": "one free layer's structure and bands, and the energy to peel it off the crystal", "method": {"name": "r²SCAN+rVV10", "program": "dft", "known_error": "Layers with moments or a Hubbard U are all but untested against measurement, and in our tests of r²SCAN+rVV10 on others its exfoliation energies lay within the wide scatter of measurements for three crystals and 35% under the one measurement for a fourth, and of gapless layers only graphene has been compared, whose work function it put 0.3 eV too low."}, "notes": ["The layer's values leave out spin–orbit coupling.", "The free layer keeps the order of spins that it has within the crystal, and no other was tried.", "r²SCAN can give a metal moments that the real one lacks, so the layer's may be false, and so may the bands that it has with them.", "The shortest contact between the crystal's layers is Te–Te.", "The layer was relaxed with about 14 Å of vacuum between its images, keeping its symmetry, and wasn't tested for distortions or unstable vibrations. Its cell is converged to about 0.3% by its stress, with any steps made between relaxations in fixed cells.", "The space group and the ground state are the bulk crystal's, as are the sizes of the errors in the later notes, though their warnings about the method hold for the layer too.", "The remaining notes are on the crystal's structure and ground state.", "r²SCAN+rVV10 can give a metal moments that are too large, or that the real one lacks, and can choose the wrong order."], "caution": "Some of these results are doubtful; see the notes after them.", "values": {"exfoliation_energy_meV_per_Å2": 20.8, "exfoliation_energy_meV_per_atom": 85, "layer_band_gap_eV": 0.0, "layer_states_at_fermi_level_per_eV_per_atom": 0.1, "layer_band_overlap_eV": 0.25, "layer_work_function_eV": 4.79, "layer_magnetic_order": "antiferromagnetic", "layer_thickness_between_outermost_nuclei_Å": 3.45, "layer_strain_when_freed_percent": {"least": -0.5, "greatest": -0.4}, "layer_spacing_in_the_crystal_Å": 6.75, "shortest_contact_between_layers_Å": 3.95}, "structure": {"free_layer": {"layer_group_in_its_standard_setting": "p2/m11", "cell": {"a": 3.758, "b": 12.987, "gamma": 90.0}, "columns": ["element", "x", "y", "height_Å", "moment_within_its_sphere_μB"], "atoms": [["Cr", 0.0, 0.0, 0.0, -2.99], ["Cr", 0.0, 0.5, 0.0, 2.99], ["Ta", 0.5, 0.25, 0.0, 0.0], ["Ta", 0.5, 0.75, 0.0, 0.0], ["Te", 0.0, 0.3376, -1.727, -0.04], ["Te", 0.0, 0.8376, -1.727, 0.04], ["Te", 0.5, 0.0804, -1.682, 0.07], ["Te", 0.5, 0.5804, -1.682, -0.07], ["Te", 0.5, 0.4196, 1.682, -0.07], ["Te", 0.5, 0.9196, 1.682, 0.07], ["Te", 0.0, 0.1624, 1.727, 0.04], ["Te", 0.0, 0.6624, 1.727, -0.04]], "relaxed_in": "r²SCAN+rVV10"}, "bulk_crystal": {"cell": {"a": 14.995, "b": 3.773, "c": 6.525, "beta": 115.72}, "sites": [["Cr", "2a", 0, 0, 0], ["Ta", "2d", 0, 0.5, 0.5], ["Te", "4i", 0.1268, 0, 0.4518], ["Te", "4i", 0.376, 0, 0.0377]], "relaxed_in": "r²SCAN+rVV10", "starting_structure": "a calculated one from the Alexandria database"}}, "ground_state": {"method": "r²SCAN+rVV10", "program": "dft", "energy_above_hull_meV_per_atom": 18, "magnetic_order": "antiferromagnetic"}, "notes_on_the_results": {"notes": ["The layer's bands overlap only slightly, and the method makes gaps too narrow, so the real layer may have one.", "The cell given is the layer's magnetic one, with 2 times the area of its chemical cell.", "The remaining notes are on the crystal's structure and ground state.", "Spin–orbit coupling takes the ground state's density of states at the Fermi level from 0.13 to 0.17 per eV per atom."]}, "run_times": {"this_property": ["r²SCAN+rVV10 single point, 11 runs (12 atoms, spin-polarised): from 32 s (75 k-points, cell with vacuum) to 3.4 min (750 k-points) on 16 vCPUs, summing to 19 min.", "r²SCAN+rVV10 relaxation in a fixed cell, 4 runs (12 atoms, 75 k-points, spin-polarised, cell with vacuum, 5 steps): 30 to 51 s each on 16 vCPUs, summing to 2.6 min.", "r²SCAN+rVV10 single point with band energies, 3 runs (12 atoms, 75 k-points, spin-polarised, cell with vacuum): from 41 s (bands at 19 k-points) to 84 s (bands at 94 k-points) on 16 vCPUs, summing to 3.0 min.", "Together these used 6.4 vCPU-hours."]}}